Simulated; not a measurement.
{"formula": "InUBr6", "space_group": "C2/m", "property": "magnetic ordering temperature, exchange couplings and magnons", "method": {"name": "r²SCAN+rVV10 fit to collinear orders' energies, with a classical Monte Carlo", "program": "The DFT code and UppASD 6.0.2", "known_error": "Our tests had too few crystals with such spins to give its error."}, "notes": ["These values belong to the calculated collinear order, which may well not be the real one, and another order would have others.", "The couplings are from the energies of collinear orders, with the relaxed crystal held. 16 runs were made, in cells of up to 32 atoms. The k-meshes have 16 to 40 points.", "The Curie–Weiss temperature is much rougher than an ordering temperature, and can have the wrong sign where couplings compete.", "With the same couplings, quantum spins S would have mean-field and Curie–Weiss temperatures (S + 1)/S times as large as these classical ones.", "The remaining notes are on the crystal's structure and ground state.", "A partly filled 5f shell has several states in r²SCAN, and a calculation can end in one that is up to 0.1 eV per atom above the lowest, with another gap and another ranking of the magnetic orders.", "The ground state's moments on uranium are the spins alone, without the orbital moments that spin–orbit coupling brings. The real moments on uranium, and their order, may be quite different, or they may vanish.", "r²SCAN puts the filled 5f levels of uranium too high and the empty ones too low, so the real gap may be much wider than r²SCAN's, as it was by 1.5 to 2 eV in our tests of three dioxides.", "r²SCAN+rVV10 can choose the wrong magnetic order, or give one to a crystal that really has none."], "caution": "Some of these results are doubtful; see the notes after them.", "structure": {"cell": {"a": 7.507, "b": 11.244, "c": 7.027, "beta": 104.61}, "sites": [["In", "2a", 0, 0, 0], ["U", "2d", 0, 0.5, 0.5], ["Br", "4i", 0.2347, 0, 0.6945], ["Br", "8j", 0.1885, 0.3332, 0.747]], "relaxed_in": "r²SCAN+rVV10", "starting_structure": "a calculated one from the Alexandria database"}, "values": {"neel_temperature_K": null}, "ground_state": {"method": "r²SCAN+rVV10", "program": "dft", "energy_above_hull_meV_per_atom": 131, "magnetic_order": "antiferromagnetic"}, "notes_on_the_results": {"notes": ["Because of the f moments of U, none of the figures below is given as a value.", "They are fitted to E = −Σ J e·e over pairs of unit vectors, so a positive J favours parallel spins. There are 5 couplings, out to 9.0 Å, which take in those of longer bonds. The fit misses the energies by 0.03 meV per spin, where those energies span 8.3 meV per spin. The spins are U 1.0 μB, as their shares of the net moment when all are parallel. Spin–orbit coupling is left out, and the functional describes the f moments of U badly, so what follows may be far from the truth.", "The chief couplings in meV, each with the first atom's number of such neighbours and how their spins lie: U–U −0.02 (4 at 6.76 Å, half opposed), −0.85 (2 at 7.03 Å, parallel), −1.23 (2 at 7.51 Å, opposed), −2.82 (2 at 8.90 Å, opposed), −0.05 (4 at 9.04 Å, half opposed).", "All of one atom's couplings add up to: U +6.40 meV. In such a sum each counts as positive where it favours this order. In the model, parallel spins lie 8.2 meV per spin above this order, with the structure held.", "Cooled in UppASD, the model ends in a spiral or canted state, 0.03 meV per spin below this order. That gain is 0.9% of the cooled state's energy. In that state the U–U pairs at 7.03 Å that are parallel in this order have a mean cosine of +0.71, and the U–U pairs at 7.51 Å that are opposed in this order have a mean cosine of −0.85. The gain is under twice what the fit misses its own energies by, so it doesn't show which state is really lower.", "In a classical Monte Carlo (UppASD) the cooled state orders at 6.4 K, against 25 K in mean field. That state isn't the collinear order that was calculated. In one direction the order has next to no stiffness, so the Monte Carlo's figure depends much on the shape of the sample that was simulated, and isn't given as a value. The Curie–Weiss temperature is −39 K for these classical spins."]}, "run_times": {"this_property": ["r²SCAN+rVV10 single point, 16 runs (spin-polarised): from 11 s (16 atoms, 32 k-points) to 38 s (32 atoms, 16 k-points) on 16 vCPUs, summing to 5.8 min.", "UppASD, classical Heisenberg Monte Carlo temperature scan with the model's ground state (2 spins and 14 couplings per cell, supercells of some thousands of spins): 21 s on 16 vCPUs (Intel Xeon).", "Together these used 98 vCPU-minutes."]}}